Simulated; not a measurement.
{"title": "C₂H₄(g) → C₂H₄*, at a bare C atom on otherwise H-covered 4H-SiC(000-1)", "sort": "addition to dangling bonds", "process": "epitaxy on 4H-SiC from the vapour, or its doping, pretreatment or contamination", "equation": "C₂H₄(g) → C₂H₄*", "surface": "H-covered 4H-SiC(000-1): the face that ends in C. Each dangling bond bears H, except at the reacting site. The site is two neighbouring top atoms (C and C), of which the first bears nothing and the second H. The step takes place at the first of those two atoms. What it costs to uncover a site isn't counted. In the equation, * marks a group on the surface.", "molecules": ["ethylene"], "series": [{"series": "addition to dangling bonds, as the reaction changes (crystal: 4H-SiC; face: (000-1); cover of the other sites: H; other atom's group: H; at a bare C atom)", "what_changes": "the reaction", "here": "C₂H₄(g) → C₂H₄*"}, {"series": "addition to dangling bonds, as the face changes (reaction: C₂H₄(g) → C₂H₄*; crystal: 4H-SiC; cover of the other sites: H; other atom's group: H)", "what_changes": "the face", "here": "(000-1), at a bare C atom"}], "method": {"slab": "The slab has 8 atomic layers, and was built at the bulk's r²SCAN+rVV10 lattice constants. Its lowest two layers are held, as is the underside's ending of H. The top's reconstruction and cover were chosen, and weren't tested against others. For this record DFT relaxed all but the 36 held atoms of the slab's 119 (Si₄₈C₄₈H₂₃), in a periodic cell of 10.65 by 10.65 Å at 120° (0.98 nm²) that is 25 Å high.", "dft": "Plane-wave PAW DFT in our DFT code, with a cutoff of 510 eV (around which the plane waves fade out), a 2×2 mesh of k-points shifted from Γ by 0.5 and 0.5 of a step, Gaussian smearing of 0.02 eV and a dipole correction. Each gas is one molecule in a box, at the same cutoff. Structures were converged on r²SCAN+rVV10's own forces, to 0.03 eV/Å unless a doubt says otherwise, by our optimiser, in which a learned potential only chooses the next point. Each energy is then a single point with a search for lower electronic states, magnetic ones included. The values in HSE06-D3(BJ), rev-vdW-DF2, RPBE and ωB97M-V are such single points on r²SCAN+rVV10's structures, and not those methods' own minima or saddles. RPBE has no dispersion term, so can put a state that dispersion binds, as it does a large adsorbed molecule, far too high. The values on a finer k-mesh are single points on the same structures. VASP 6.6.1 repeated r²SCAN+rVV10's single points, with its own PAW datasets and a cutoff of 600 eV.", "search": "Paths were searched with the potential PET-MAD (PET-MAD-S 1.6, learned from r²SCAN without spin), with D3(BJ) added. From 1 choice of reacting atoms it relaxed 102 poses with the bonds half made, tried to climb from 8 of them to saddles, and drove the bonds from 10 other starts, and found 10 paths, repeats included. One of the lowest paths was then tried in DFT. Each saddle has a negative curvature in DFT, and was followed down on both sides. A lower path, or another reaction altogether, may exist. Any barrier between the gas and the path's start wasn't searched for in DFT.", "clusters": "A value “on a cluster” is the slab's in ωB97M-V, plus the named method's less ωB97M-V's on C3H13Si3, which is cut from each structure around the reacting atoms, with H on its 9 cut bonds. A gas is its own cluster. Those runs are our DFT code's, all-electron and scalar-relativistic, with the functionals in x2c-TZVPPall with added diffuse functions, and with no counterpoise correction. CCSD(T) is on restricted Hartree–Fock orbitals, with a frozen core and frozen natural orbitals, in x2c-TZVPPall, and MP2 adds the step to x2c-QZVPPall with diffuse functions, without extrapolating. Whatever the cluster leaves out, such as most of a molecule's binding by dispersion, stays the hybrid's. As a test of the cut, the change from r²SCAN+rVV10 to ωB97M-V in the barrier differs by 0.04 eV between cluster and slab, or 34% of that value.", "zero_point_terms": "They are harmonic, from the vibrations of 10 atoms at and around the reacting bonds, with all the others held. Each is for r²SCAN+rVV10's own states, and needn't suit a method whose value is between others.", "warnings": "The optimiser's points go through the program's interface for dynamics, which can warn of a trajectory's energy whenever the search jumps to an unrelated structure. A real change of electronic state at a given structure shows against its single point, and is then listed as a doubt."}, "known_errors": ["This sort of step missed our check against measurements. Against the measured activation energy of acetylene's sticking on Si(001), with zero-point terms added and the lowest of our mechanisms, r²SCAN+rVV10 was 0.50 eV too low (311% of its size). On the same structures the error was 0.48 eV (302%) in HSE06-D3(BJ), 0.41 eV (255%) in rev-vdW-DF2, 0.01 eV (6%) in RPBE. An apparent activation energy of sticking is only a rough measure of the saddle's energy from the gas.", "In 94 random steps of this kind, a second search with two to four times the tries found a path more than 0.1 eV lower, or one with no barrier, in 6, where barriers averaged 1.0 eV. Six slower ones hadn't ended, and neither search can find a mechanism that wasn't among its routes.", "On our structures, mostly of non-metals, VASP's single points repeated 133 of r²SCAN+rVV10's barriers to 0.008 eV on average (1% of their mean size), and 159 reaction energies to 0.012 eV (1%). A finer k-mesh moved such values by under 0.01 eV on average (under 1%), and by 0.17 eV at most.", "Energies are electronic ones, extrapolated to no smearing, with no zero-point, thermal or entropy terms and no spin–orbit coupling. They hold for this slab and coverage, and the slab's size wasn't varied for this case."], "reacting_bonds": {"site_and_mechanism": "one C atom bonds to the bare site", "bonds_to_form": ["C120–C6"]}, "outcome": "One saddle was found on the path.", "values": [{"quantity": "barrier", "definition": "The energy of the saddle less that of the path's start.", "eV": {"r²SCAN+rVV10": 0.1, "CCSD(T) on a cluster": 0.18, "HSE06-D3(BJ)": 0.12, "rev-vdW-DF2": 0.1, "RPBE": 0.34, "ωB97M-V": 0.21, "r²SCAN+rVV10 on a finer k-mesh": 0.1, "r²SCAN+rVV10 in VASP": 0.1}, "agreement": "The slab's 4 methods with dispersion span 0.11 eV.", "zero_point_term_to_add_eV": {"r²SCAN+rVV10": 0.0}}, {"quantity": "saddle's energy from the gas", "definition": "The energy of the saddle less that of the reactants apart. It's negative where the saddle lies below the gas's level.", "eV": {"r²SCAN+rVV10": -0.1, "CCSD(T) on a cluster": -0.04, "HSE06-D3(BJ)": -0.14, "rev-vdW-DF2": -0.1, "RPBE": 0.49, "ωB97M-V": -0.03, "r²SCAN+rVV10 on a finer k-mesh": -0.1, "r²SCAN+rVV10 in VASP": -0.11}, "agreement": "The slab's 4 methods with dispersion agree on the sign, and span 0.11 eV. RPBE, without dispersion, has the opposite sign to r²SCAN+rVV10.", "zero_point_term_to_add_eV": {"r²SCAN+rVV10": 0.02}}, {"quantity": "reverse barrier", "definition": "The energy of the saddle less that of the path's end.", "eV": {"r²SCAN+rVV10": 0.8, "CCSD(T) on a cluster": 0.87, "HSE06-D3(BJ)": 0.88, "rev-vdW-DF2": 0.69, "RPBE": 0.59, "ωB97M-V": 0.92, "r²SCAN+rVV10 on a finer k-mesh": 0.8, "r²SCAN+rVV10 in VASP": 0.8}, "agreement": "The slab's 4 methods with dispersion span 0.23 eV, or 29% of r²SCAN+rVV10's value.", "zero_point_term_to_add_eV": {"r²SCAN+rVV10": -0.02}}, {"quantity": "largest rise", "definition": "Each method's own largest rise from one state to a later one, between the reactants and the products, among the states that it calculated. In r²SCAN+rVV10 it's from the path's start to the saddle.", "eV": {"r²SCAN+rVV10": 0.1, "CCSD(T) on a cluster": 0.18, "HSE06-D3(BJ)": 0.12, "rev-vdW-DF2": 0.1, "RPBE": 0.49, "ωB97M-V": 0.21, "r²SCAN+rVV10 on a finer k-mesh": 0.1, "r²SCAN+rVV10 in VASP": 0.1}, "agreement": "The slab's 4 methods with dispersion span 0.11 eV.", "zero_point_term_to_add_eV": {"r²SCAN+rVV10": 0.0}}, {"quantity": "adsorption energy", "definition": "The energy of the path's start less that of the reactants apart. It's negative where the gas binds, before it reacts. Only places near the reacting sites were searched.", "eV": {"r²SCAN+rVV10": -0.2, "CCSD(T) on a cluster": -0.22, "HSE06-D3(BJ)": -0.26, "rev-vdW-DF2": -0.2, "RPBE": 0.15, "ωB97M-V": -0.24, "r²SCAN+rVV10 on a finer k-mesh": -0.2, "r²SCAN+rVV10 in VASP": -0.21}, "agreement": "The slab's 4 methods with dispersion agree on the sign, and span 0.06 eV, or 30% of r²SCAN+rVV10's value. RPBE, without dispersion, has the opposite sign to r²SCAN+rVV10.", "zero_point_term_to_add_eV": {"r²SCAN+rVV10": 0.03}}, {"quantity": "reaction energy", "definition": "The energy of the path's end less that of the reactants apart. It's negative where the step releases energy. The product is the minimum in which this path ends, and may not be the lowest.", "eV": {"r²SCAN+rVV10": -0.9, "CCSD(T) on a cluster": -0.91, "HSE06-D3(BJ)": -1.02, "rev-vdW-DF2": -0.78, "RPBE": -0.11, "ωB97M-V": -0.94, "r²SCAN+rVV10 on a finer k-mesh": -0.9, "r²SCAN+rVV10 in VASP": -0.91}, "agreement": "The slab's 4 methods with dispersion agree on the sign, and span 0.24 eV, or 27% of r²SCAN+rVV10's value. RPBE, without dispersion, has the same sign as r²SCAN+rVV10.", "zero_point_term_to_add_eV": {"r²SCAN+rVV10": 0.05}}], "rate_constants": {"about": "log₁₀ of rates in s⁻¹ over one saddle at one site, by harmonic transition-state theory. Each takes its method's energies, and r²SCAN+rVV10's quantum vibrations of the atoms that the zero-point terms cover, with those under 50 cm⁻¹ raised to that. The spread is that of the methods with dispersion. It isn't the whole error, since tunnelling, other paths, anharmonic motion and the other atoms' entropy are left out. None is given where a barrier is too low for the theory, or from a molecule that the method binds by under 3kT. They haven't been checked against measurements, and aren't rates of growth or etching.", "tables": [{"of": "From the gas over the saddle. It's for a free site and an ideal gas at 1 Torr, and holds while adsorbed molecules mostly desorb again. None is given where they would mostly fill the site.", "rates": [{"celsius": 1100, "log10_per_second": {"r²SCAN+rVV10": 3.0, "CCSD(T) on a cluster": 2.7, "HSE06-D3(BJ)": 3.1, "rev-vdW-DF2": 2.9, "RPBE": 0.8, "ωB97M-V": 2.7}, "spread_in_decades": 0.4}, {"celsius": 1350, "log10_per_second": {"r²SCAN+rVV10": 3.0, "CCSD(T) on a cluster": 2.8, "HSE06-D3(BJ)": 3.2, "rev-vdW-DF2": 3.0, "RPBE": 1.2, "ωB97M-V": 2.8}, "spread_in_decades": 0.4}, {"celsius": 1600, "log10_per_second": {"r²SCAN+rVV10": 3.1, "CCSD(T) on a cluster": 3.0, "HSE06-D3(BJ)": 3.2, "rev-vdW-DF2": 3.1, "RPBE": 1.5, "ωB97M-V": 2.9}, "spread_in_decades": 0.3}]}, {"of": "Backwards from the path's end over the saddle.", "rates": [{"celsius": 1100, "log10_per_second": {"r²SCAN+rVV10": 10.6, "CCSD(T) on a cluster": 10.3, "HSE06-D3(BJ)": 10.3, "rev-vdW-DF2": 11.0, "RPBE": 11.3, "ωB97M-V": 10.1}, "spread_in_decades": 0.9}, {"celsius": 1350, "log10_per_second": {"r²SCAN+rVV10": 11.0, "CCSD(T) on a cluster": 10.8, "HSE06-D3(BJ)": 10.8, "rev-vdW-DF2": 11.4, "RPBE": 11.7, "ωB97M-V": 10.7}, "spread_in_decades": 0.7}, {"celsius": 1600, "log10_per_second": {"r²SCAN+rVV10": 11.4, "CCSD(T) on a cluster": 11.2, "HSE06-D3(BJ)": 11.1, "rev-vdW-DF2": 11.7, "RPBE": 11.9, "ωB97M-V": 11.0}, "spread_in_decades": 0.7}]}]}, "states": {"about": "All of these are r²SCAN+rVV10's, unless a key names another method. An atom's number is its place in the cell, and a bonded neighbour is any atom within about 1.3 times the sum of the covalent radii, which at a saddle can be a mere contact. Energies count from the surface before the step, with any arriving gas far away. An imaginary wavenumber is from DFT's curvature along a direction that the optimiser's model gave, so its size is a lower limit. Stiff vibrations are the harmonic ones above 1300 cm⁻¹, of the atoms around the reacting bonds alone. Atoms' moments are Hirshfeld's. A slab's gap and edges are those of the whole thin slab at its k-points, surface states and underside included, so they aren't the material's own. Those points omit Γ, so they can overstate even the slab's gap, and serve only to compare states. Where a molecule has no bound empty level, its LUMO is a state of its box. The dipole is the whole cell's, and is positive where its positive end is on top.", "in_order": [{"state": "the surface before the step", "is": "a minimum", "bonded_neighbours_Å": {"C6": "Si16 1.84, Si17 1.84, Si20 1.84"}, "bader_charges_e": {"C6": -2.32}, "moments_muB": {"cell": 1.0, "C6": 0.59}, "gap_eV": {"r²SCAN+rVV10": 1.29, "HSE06-D3(BJ)": 1.94}, "band_edges_from_the_vacuum_eV": {"r²SCAN+rVV10": {"highest_filled": -4.27, "lowest_empty": -2.98}, "HSE06-D3(BJ)": {"highest_filled": -4.63, "lowest_empty": -2.7}}, "dipole_e_Å": 1.06}, {"state": "the arriving gas", "is": "a molecule of C₂H₄", "stiff_vibrations_per_cm": [1384, 1472, 1683, 3119, 3139, 3196, 3226], "bonded_neighbours_Å": {"C120": "H122 1.08, H123 1.08, C121 1.32"}, "bader_charges_e": {"C120": -0.03}, "homo_lumo_gap_eV": {"r²SCAN+rVV10": 6.24, "HSE06-D3(BJ)": 7.1}}, {"state": "the path's start", "is": "a minimum", "energy_eV": -0.2, "lengths_Å": {"C120–C6": 3.09}, "stiff_vibrations_per_cm": [1377, 1467, 1669, 3122, 3133, 3189, 3218], "bonded_neighbours_Å": {"C6": "Si16 1.84, Si20 1.84, Si17 1.84", "C120": "H122 1.08, H123 1.08, C121 1.33"}, "bader_charges_e": {"C6": -2.31, "C120": -0.03, "sum over the atoms from the gas": 0.0}, "moments_muB": {"cell": 1.0, "C6": 0.57}, "gap_eV": {"r²SCAN+rVV10": 1.35, "HSE06-D3(BJ)": 2.0}, "dipole_e_Å": 1.03}, {"state": "the saddle", "is": "a saddle", "energy_eV": -0.1, "lengths_Å": {"C120–C6": 2.32}, "imaginary_wavenumber_per_cm": 260, "stiff_vibrations_per_cm": [1459, 1557, 3129, 3139, 3204, 3232], "bonded_neighbours_Å": {"C6": "Si20 1.85, Si16 1.85, Si17 1.85", "C120": "H123 1.08, H122 1.08, C121 1.36"}, "bader_charges_e": {"C6": -2.28, "C120": -0.02, "sum over the atoms from the gas": 0.01}, "moments_muB": {"cell": 1.0, "C6": 0.44, "C121": 0.32}, "gap_eV": {"r²SCAN+rVV10": 1.58, "HSE06-D3(BJ)": 2.16}, "dipole_e_Å": 1.04}, {"state": "the path's end", "is": "a minimum", "energy_eV": -0.9, "lengths_Å": {"C120–C6": 1.58}, "stiff_vibrations_per_cm": [1321, 1456, 1473, 2977, 3016, 3133, 3230], "bonded_neighbours_Å": {"C6": "C120 1.58, Si20 1.89, Si16 1.89, Si17 1.89", "C120": "H122 1.10, H123 1.10, C121 1.48, C6 1.58"}, "bader_charges_e": {"C6": -2.14, "C120": 0.07, "sum over the atoms from the gas": -0.04}, "moments_muB": {"cell": 1.0, "C121": 0.7}, "gap_eV": {"r²SCAN+rVV10": 2.58, "HSE06-D3(BJ)": 3.15}, "dipole_e_Å": 1.04}]}, "structures": {"about": "Positions in Å of the reacting groups and the atoms that hold them, with the vacuum along +z. The slab is periodic in its plane, so two bonded atoms may be printed a cell apart. The minima and saddles are r²SCAN+rVV10's.", "the path's start": "C6 3.55 3.07 15.48; Si16 4.45 1.53 15.05; Si17 1.76 3.07 15.05; Si20 4.45 4.62 15.05; C120 3.75 3.29 18.56; C121 4.85 3.84 19.04; H122 2.87 3.88 18.33; H123 3.67 2.22 18.37; H124 4.93 4.91 19.22; H125 5.73 3.25 19.26", "the saddle": "C6 3.55 3.08 15.55; Si16 4.44 1.53 15.06; Si17 1.77 3.08 15.05; Si20 4.44 4.62 15.06; C120 3.42 3.04 17.87; C121 4.53 3.54 18.46; H122 2.53 3.65 17.78; H123 3.27 1.97 17.78; H124 4.62 4.60 18.68; H125 5.39 2.92 18.68", "the path's end": "C6 3.55 3.07 15.71; Si16 4.44 1.54 15.06; Si17 1.78 3.07 15.04; Si20 4.44 4.61 15.07; C120 3.39 3.05 17.29; C121 4.57 3.42 18.12; H122 2.58 3.73 17.56; H123 3.06 2.04 17.57; H124 4.69 4.42 18.50; H125 5.35 2.70 18.36"}, "run_times": ["relaxations with the learned potential PET-MAD and D3(BJ) (119 atoms): 30 s on 8 vCPUs (Intel Xeon).", "search for the step's paths with the learned potential PET-MAD and D3(BJ) (125 atoms): 518 s on 16 vCPUs (Intel Xeon).", "r²SCAN+rVV10 relaxation in our DFT code, with the learned potential PET-MAD choosing the steps, 2 runs (119 to 125 atoms): 135 to 180 s each on 16 vCPUs (AMD EPYC).", "r²SCAN+rVV10 single point in our DFT code, with a search for lower electronic states, 6 runs (119 to 125 atoms): 76 to 209 s each on 16 vCPUs (AMD EPYC).", "r²SCAN+rVV10 relaxation of a molecule in our DFT code, with the learned potential PET-MAD choosing the steps (6 atoms): 15 s on 8 vCPUs (AMD EPYC).", "r²SCAN+rVV10 single point of a molecule in our DFT code, with a search for lower electronic states, 2 runs (6 atoms): 22 to 28 s each on 8 vCPUs (AMD EPYC).", "r²SCAN+rVV10 search for saddles and their ends in our DFT code, with the learned potential PET-MAD choosing the steps (125 atoms): 978 s on 16 vCPUs (AMD EPYC).", "rev-vdW-DF2 single point of a molecule in our DFT code, with a search for lower electronic states (6 atoms): 9 s on 8 vCPUs (AMD EPYC).", "RPBE single point of a molecule in our DFT code, with a search for lower electronic states (6 atoms): 5 s on 8 vCPUs (AMD EPYC).", "HSE06-D3(BJ) single point of a molecule in our DFT code, with a search for lower electronic states (6 atoms): 13 s on 8 vCPUs (AMD EPYC).", "ωB97M-V single point of a molecule in our DFT code, with a search for lower electronic states (6 atoms): 30 s on 8 vCPUs (AMD EPYC).", "rev-vdW-DF2 single point in our DFT code, with a search for lower electronic states (119 atoms): 53 s on 16 vCPUs (AMD EPYC).", "RPBE single point in our DFT code, with a search for lower electronic states (119 atoms): 49 s on 16 vCPUs (AMD EPYC).", "HSE06-D3(BJ) single point in our DFT code, with a search for lower electronic states (119 atoms): 13 s on one H200.", "ωB97M-V single point in our DFT code, with a search for lower electronic states (119 atoms): 35 s on one H200.", "rev-vdW-DF2 single points on 3 structures in our DFT code, with a search for lower electronic states (125 atoms): 166 s on 16 vCPUs (AMD EPYC).", "RPBE single points on 3 structures in our DFT code, with a search for lower electronic states (125 atoms): 235 s on 16 vCPUs (Intel Xeon).", "HSE06-D3(BJ) single points on 3 structures in our DFT code, with a search for lower electronic states (125 atoms): 39 s on one H200.", "ωB97M-V single points on 3 structures in our DFT code, with a search for lower electronic states (125 atoms): 107 s on one H200.", "r²SCAN+rVV10 single points on 3 structures in our DFT code, with a search for lower electronic states (125 atoms): 608 s on 16 vCPUs (AMD EPYC).", "r²SCAN+rVV10 force constants by finite differences in our DFT code, 4 runs (119 to 125 atoms): 386 to 1,036 s each on 16 vCPUs (AMD EPYC).", "r²SCAN+rVV10 force constants by finite differences in our DFT code (6 atoms): 66 s on 8 vCPUs (AMD EPYC).", "single points of a molecule or a capped cluster in HSE06-D3(BJ), ωB97M-V, r²SCAN+rVV10, in a triple-zeta basis, in our DFT code, 5 runs (6 to 19 atoms): 3 to 71 s each on 8 vCPUs (AMD EPYC, Intel Xeon).", "CCSD(T) of a molecule or a capped cluster in a triple-zeta basis, with MP2 in a quadruple-zeta one, in our DFT code, 2 runs (6 to 13 atoms): 5 to 386 s each on 8 vCPUs (AMD EPYC, Intel Xeon).", "CCSD(T) of a molecule or a capped cluster in a triple-zeta basis, with MP2 in a quadruple-zeta one, in our DFT code, 3 runs (19 atoms): 200 to 247 s each on 16 vCPUs (Intel Xeon, Intel Xeon 6975P-C)."]}